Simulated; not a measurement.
{"film": "amorphous In–Ga oxide (In:Ga = 2:1)", "defect": "one added H", "series": "Added H atoms in amorphous In–Ga oxide (In:Ga = 2:1), from site to site", "method": "Plane-wave PAW DFT in our DFT code, at the one k-point (¼, ¼, ¼) and at the film's own fixed lattice. r²SCAN found the structures, with the middle of a smooth cutoff at 330 eV in the searches and then at 540 eV. HSE06, DD-PBE0 and HISS are single points at those structures, at 510 eV. DD-PBE0 has 1/ε∞ = 0.259 of exact exchange, by the film's calculated ε∞, and HISS is a double range-separated hybrid. An even number of electrons was relaxed without spin, and then tested for a lower magnetic state in r²SCAN, but in the hybrids only at saddles with a narrow gap. \"HSE06, relaxed\" is no single point, but has each structure converged again in HSE06. At each charge DFT relaxed starting structures about the site, and for a full shell that stayed there a learned potential proposed more. The lowest form at the site was taken, which needn't be the lowest in the cell. Where hops were searched, it then settled, step by step, into any lower minimum that it reaches with its electrons kept, either over less than 0.2 eV or, if that minimum is no hop away, by a way no higher than its lowest hop. Values are for the settled form unless they say otherwise. H was searched throughout one sphere, of radius 3.5 Å about an O, so its forms lie at different places. At +1 it's a hydroxyl. At −1 it was searched as H⁻ on metal, and separately as a hydroxyl beside two electrons that metals trap within 4.2 Å of the H, and a level takes the lower of those in each method unless it says otherwise. That second search mostly began by drawing two metals together as the O between them made way. It had no learned potential, hops or settling, so how fast its form arises is unknown, and charge 0 wasn't started from it. A hop moves an O or H by over 1.5 Å to another site, or changes what an H is bonded to. It keeps any trapped electrons at every minimum and saddle on its way, and in r²SCAN has a barrier back of at least 0.15 eV. Its barrier is r²SCAN's highest saddle over the start, with no zero-point energy or correction for images. Where it has several, those within 0.1 eV of that one were tested too, and some lower ones, as where its prefactor is large. Its rate adds the waiting time over any of them that lengthens the wait by a quarter or more in some method. An untested one may still be the slowest. A rate is along that one way, and counts no time in any minimum but the start. A hop's end may fall further. A single hop may be undone, so these aren't the activation energies of diffusion. Climbing-image nudged elastic bands (NEBs) ran towards the likeliest neighbouring minima. A saddle was sought at each hump, and any that converged was relaxed down both sides, until saddles, or NEBs with no hump, joined the two ends, or a few rounds had run. The lowest hops found are given, with each sort of end in turn. Rates are from harmonic transition-state theory with quantum modes and no thermal expansion, times Skodje and Truhlar's tunnelling factor for a parabolic barrier. A prefactor is one saddle's rate divided by exp(−barrier/kT), so it includes the zero-point energy, which the barrier leaves out. Every method's rate has r²SCAN's prefactor, in which any other mode within 15 cm⁻¹ of zero counts as 15. The modes are the whole cell's, at the lower cutoff. Structures and charges are r²SCAN's. In, Ga and Zn count as bonded to O within 2.65, 2.35 and 2.5 Å, and to H within 2.45, 2.2 and 2.25. A bond to O is broken or made if it passes that by 0.15 Å on both sides. Coordinates are in Å from the O, the vacant site, the H or the middle of two H.", "film's_making": "The film is modelled by 8 cubic, periodic and stoichiometric cells of 180 atoms, with no surface and no hydrogen of their own. A learned potential cooled each from a melt, at 10 K/ps from 1,900 to 700 K, at no pressure. r²SCAN relaxed the cells to zero pressure, though a cube keeps a shear stress of about 1 GPa, and aged them: it put a vacancy (neutral, and +2) or a proton at each O, or a hydride beside each metal atom, relaxed, undid that and relaxed again, and kept any form that was over 0.04 eV lower with no O–O or metal–metal bond. A wider search can still find lower ones. A sputtered or ALD film isn't made so, and its structure may differ.", "known_errors": "At 34 sites r²SCAN's search was repeated with twice the effort and another seed. Of their 50 lowest barriers, 37 stayed within 0.05 eV. The rest moved by a median of 24%, and three several-fold, mostly as the defect began in another form. At the full cutoff and with opposite finite differences, 12 hops' r²SCAN prefactors moved by 0.08 of a decade (root mean square; 20%), but the harmonic approximation itself wasn't tested. Converged again in cells eight times as large, in r²SCAN at the lower cutoff, 61 barriers moved by 0.10 eV (root mean square; 12% of their mean), and most where the defect rearranges the film widely. Nine more had saddles whose filled level lay over r²SCAN's conduction edge or within 0.3 eV of it, and at least four of those ionised. Even with their electrons kept at the defect, the nine fell by 25% on average (17% in HSE06 at those structures), and two by over 75%. At the same structures, 31 r²SCAN barriers differed in VASP by 0.05 eV (root mean square; 6%). Against the RPA at the same structures, 36 barriers of defects with H were on average 12% lower in r²SCAN, and 7 to 8% in HSE06 and DD-PBE0, while HISS's scattered by 12%. For 24 of bare vacancies, the root mean square difference was 5% in HSE06 and DD-PBE0, 10% in r²SCAN and 14% in HISS. ", "lab_check": "We found no measurement of single hops in a film, or of H⁻'s, so only H⁺'s long-range diffusion was tested. For H⁺ in crystalline In₂O₃, HSE06's diffusivity at 450 °C was 6 times the measured one, within our bar of 30 times, but its activation energy was 44% (0.21 eV) too high, which misses our bar of 25%. In amorphous InGaZnO₄, HSE06's diffusivity (a geometric mean of eight cells) was off from four measured ones by a factor of 12 (from the logarithms' root mean square), within the bar of 30, being about 12 times too low at 100 °C and 19 times too high at 400. Its activation energy was 54% (0.44 eV) over the slope through those four, which misses the bar of 25%, and the other methods' were 46 to 68% over. The search was widened after the first comparison, in which HSE06 had a factor of 14 and 61%. The four are from one study, by way of a later paper's figure, of films rich in H whose ratio we took to be 1:1:1, and don't lie on one line: deuterium's slope up to 200 °C is 0.89 eV, and H's from 300 °C is 1.29. In crystalline ZnO, where we set no bar as measured slopes disagree, HSE06's diffusivity at 300 °C was about 85 times two measured ones, which traps may lower. Models of films' anneals and transistors' drift that were built on like calculations have missed their tests against measurements.", "cell": {"atoms": "In48 Ga24 O108", "side_Å": 13.2, "film's_density_g/cm³": 6.44}, "site": "cell 5, site 131, an O that was chosen at random, apart from its cell's others", "charges": [{"charge": "+1", "start": {"hydrogen_is": "a hydroxyl", "hydrogen": [{"nearest_O_Å": 0.971, "next_O_Å": 2.2, "between_those_O_Å": 3.05, "nearest_O's_metals": "In at 2.23 Å (6 O), In at 2.26 Å (5 O)", "Bader_charge_e": 0.57}]}, "search": "18 relaxations at neighbouring places, 36 NEBs and 35 saddles", "hops": [{"hop": "the proton moves to another O", "saddles_on_the_way": 1, "H_moves_Å": [1.68], "film's_change": {"furthest_move": "In by 0.37 Å", "bonds_broken": "1 In–O", "bonds_made": "1 In–O"}, "saddle": {"its_unstable_mode_moves_most": "H", "hydrogen": [{"nearest_O_Å": 1.158, "next_O_Å": 1.33, "between_those_O_Å": 2.48, "nearest_O's_metals": "Ga at 1.87 Å (4 O), In at 2.12 Å (6 O)", "Bader_charge_e": 0.61}], "atoms_within_3.5_Å_of_the_moving_H_xyz": "H 0.00 0.00 0.00; O -0.21 0.23 1.11; O 0.07 -0.34 -1.29; Ga -1.97 -0.40 1.13; In 1.34 -0.93 1.96; In -0.67 1.56 -1.93; O -2.44 0.82 -0.23; O 2.54 0.18 0.61; O 0.93 -2.63 0.52; In 0.28 -2.49 -1.46; O 0.80 2.66 -0.86; Ga 2.39 1.82 -0.48; O -2.12 -2.15 0.57", "imaginary_wavenumber_cm⁻¹": 709}, "end": {"hydrogen_is": "a hydroxyl", "hydrogen": [{"nearest_O_Å": 0.974, "next_O_Å": 2.24, "between_those_O_Å": 3.18, "nearest_O's_metals": "Ga at 1.97 Å (4 O), Ga at 2.16 Å (5 O), In at 2.22 Å (6 O)", "Bader_charge_e": 0.6}]}, "end_over_the_start_eV": {"r²SCAN": 0.46, "HSE06": 0.48, "DD-PBE0": 0.48, "HISS": 0.5, "HSE06, relaxed": 0.45}, "barrier_eV": {"r²SCAN": 0.71, "HSE06": 0.74, "DD-PBE0": 0.74, "HISS": 0.8, "HSE06, relaxed": 0.74}, "barrier's_range_across_methods": {"eV": 0.09, "percent_of_their_mean": 12}, "zero-point_change_eV": -0.11, "rates": {"100 °C": {"prefactor_THz": 360.0, "log10_of_the_rate_per_second": {"r²SCAN": 4.9, "HSE06": 4.6, "DD-PBE0": 4.5, "HISS": 3.7, "HSE06, relaxed": 4.6}, "range_in_decades": 1.2, "H's_rate_over_D's": 3.8}, "250 °C": {"prefactor_THz": 120.0, "log10_of_the_rate_per_second": {"r²SCAN": 7.2, "HSE06": 7.0, "DD-PBE0": 6.9, "HISS": 6.4, "HSE06, relaxed": 7.0}, "range_in_decades": 0.9, "H's_rate_over_D's": 2.7}, "400 °C": {"prefactor_THz": 68.0, "log10_of_the_rate_per_second": {"r²SCAN": 8.5, "HSE06": 8.3, "DD-PBE0": 8.3, "HISS": 7.8, "HSE06, relaxed": 8.3}, "range_in_decades": 0.7, "H's_rate_over_D's": 2.2}}}, {"hop": "the proton moves to another O", "saddles_on_the_way": 3, "H_moves_Å": [4.01], "film's_change": {"furthest_move": "In by 1.28 Å", "move_over_0.5_Å": "1 In and 3 O", "bonds_broken": "4 In–O", "bonds_made": "4 In–O"}, "saddle": {"its_unstable_mode_moves_most": "H", "hydrogen": [{"nearest_O_Å": 1.226, "next_O_Å": 1.24, "between_those_O_Å": 2.46, "nearest_O's_metals": "In at 2.07 Å (6 O), In at 2.19 Å (6 O)", "Bader_charge_e": 0.59}], "atoms_within_3.5_Å_of_the_moving_H_xyz": "H 0.00 0.00 0.00; O -0.08 -0.36 -1.17; O 0.19 0.44 1.14; In -1.19 1.34 -1.54; In 2.21 0.93 -0.11; O 0.65 2.27 -0.54; In 0.80 -1.44 1.81; O -1.06 -2.49 1.22; In -0.25 2.58 1.46; O 2.71 -0.77 1.12; In 1.30 -0.76 -2.83; O -2.11 2.46 0.41; O 3.01 -0.41 -1.62; O -3.20 -0.50 1.20", "imaginary_wavenumber_cm⁻¹": 1046}, "end": {"hydrogen_is": "a hydroxyl", "hydrogen": [{"nearest_O_Å": 0.967, "next_O_Å": 2.46, "between_those_O_Å": 2.8, "nearest_O's_metals": "In at 2.09 Å (6 O), In at 2.24 Å (6 O)", "Bader_charge_e": 0.56}]}, "end_over_the_start_eV": {"r²SCAN": 0.47, "HSE06": 0.38, "DD-PBE0": 0.37, "HISS": 0.27, "HSE06, relaxed": 0.39}, "barrier_eV": {"r²SCAN": 0.92, "HSE06": 0.86, "DD-PBE0": 0.86, "HISS": 0.84, "HSE06, relaxed": 0.86}, "barrier's_range_across_methods": {"eV": 0.08, "percent_of_their_mean": 9}, "zero-point_change_eV": -0.08, "rates": {"100 °C": {"prefactor_THz": 99.0, "log10_of_the_rate_per_second": {"r²SCAN": 1.6, "HSE06": 2.4, "DD-PBE0": 2.4, "HISS": 2.6, "HSE06, relaxed": 2.4}, "range_in_decades": 1.0, "H's_rate_over_D's": 5.5}, "250 °C": {"prefactor_THz": 28.0, "log10_of_the_rate_per_second": {"r²SCAN": 4.6, "HSE06": 5.2, "DD-PBE0": 5.2, "HISS": 5.4, "HSE06, relaxed": 5.2}, "range_in_decades": 0.7, "H's_rate_over_D's": 3.3}, "400 °C": {"prefactor_THz": 15.0, "log10_of_the_rate_per_second": {"r²SCAN": 6.3, "HSE06": 6.8, "DD-PBE0": 6.8, "HISS": 6.9, "HSE06, relaxed": 6.7}, "range_in_decades": 0.6, "H's_rate_over_D's": 2.5}}}, {"hop": "the proton moves to another O", "saddles_on_the_way": 1, "H_moves_Å": [3.44], "film's_change": {"furthest_move": "O by 0.43 Å", "bonds_broken": "3 In–O", "bonds_made": "1 In–O"}, "saddle": {"its_unstable_mode_moves_most": "H", "hydrogen": [{"nearest_O_Å": 1.125, "next_O_Å": 1.34, "between_those_O_Å": 2.37, "nearest_O's_metals": "In at 2.21 Å (6 O), In at 2.22 Å (6 O), In at 2.32 Å (5 O), In at 2.42 Å (5 O)", "Bader_charge_e": 0.59}], "atoms_within_3.5_Å_of_the_moving_H_xyz": "H 0.00 0.00 0.00; O 0.77 -0.73 -0.39; O -1.25 0.49 -0.09; In -1.33 -1.63 0.06; In 0.36 0.78 -1.97; In 2.39 0.24 0.75; O 1.63 1.92 -0.49; O -0.52 -1.54 2.01; O 1.09 1.30 2.08; In -2.11 2.41 -0.29; Ga 0.96 2.96 0.96; O -1.32 1.88 -2.39; O 0.79 -0.87 -3.14; O 2.41 -1.44 1.92; In -0.17 0.20 3.41; In 2.24 -1.76 -2.00", "imaginary_wavenumber_cm⁻¹": 649}, "end": {"hydrogen_is": "a hydroxyl", "hydrogen": [{"nearest_O_Å": 1.003, "next_O_Å": 1.62, "between_those_O_Å": 2.6, "nearest_O's_metals": "In at 2.19 Å (5 O), In at 2.20 Å (5 O), In at 2.29 Å (6 O)", "Bader_charge_e": 0.62}]}, "end_over_the_start_eV": {"r²SCAN": 0.78, "HSE06": 0.74, "DD-PBE0": 0.74, "HISS": 0.74, "HSE06, relaxed": 0.71}, "barrier_eV": {"r²SCAN": 1.65, "HSE06": 1.66, "DD-PBE0": 1.67, "HISS": 1.72}, "barrier's_range_across_methods": {"eV": 0.07, "percent_of_their_mean": 4}, "zero-point_change_eV": -0.11, "rates": {"100 °C": {"prefactor_THz": 1300.0, "log10_of_the_rate_per_second": {"r²SCAN": -7.2, "HSE06": -7.3, "DD-PBE0": -7.4, "HISS": -8.2}, "range_in_decades": 1.0, "H's_rate_over_D's": 3.4}, "250 °C": {"prefactor_THz": 480.0, "log10_of_the_rate_per_second": {"r²SCAN": -1.2, "HSE06": -1.3, "DD-PBE0": -1.4, "HISS": -1.9}, "range_in_decades": 0.7, "H's_rate_over_D's": 2.5}, "400 °C": {"prefactor_THz": 290.0, "log10_of_the_rate_per_second": {"r²SCAN": 2.1, "HSE06": 2.0, "DD-PBE0": 2.0, "HISS": 1.5}, "range_in_decades": 0.6, "H's_rate_over_D's": 2.1}}, "notes": ["At the saddle, relaxing in HSE06 led to another structure, with a move of 0.6 Å, so that has no value."]}]}, {"charge": "−1", "start": {"hydrogen_is": "H on metal", "hydrogen": [{"nearest_O_Å": 2.487, "its_metals": "In at 1.77 Å (5 O)", "Bader_charge_e": -0.41}]}, "search": "43 relaxations at neighbouring places, 12 NEBs and 14 saddles", "ionising": "It can give electrons to the conduction band, as it becomes a hydroxyl. In r²SCAN the lowest such way found has its top 1.52 eV over the start. That is only an upper bound, and has no rate, since the band lies well over its true edge at this k-point.", "hops": [{"hop": "H moves among the metals", "saddles_on_the_way": 1, "H_moves_Å": [1.62], "film's_change": {"furthest_move": "O by 1.78 Å", "move_over_0.5_Å": "6 O and 2 In", "bonds_broken": "6 In–O and 2 Ga–O", "bonds_made": "7 In–O and 1 Ga–O"}, "saddle": {"its_unstable_mode_moves_most": "O", "hydrogen": [{"nearest_O_Å": 2.535, "its_metals": "In at 1.83 Å (5 O)", "Bader_charge_e": -0.46}], "moving_O's_metals": "Ga at 1.87 Å (5 O), Ga at 2.02 Å (5 O), In at 2.12 Å (6 O)", "atoms_within_3.5_Å_of_the_moving_O_xyz": "O 0.00 0.00 0.00; Ga 0.05 0.86 1.66; Ga 1.23 1.00 -1.24; In -0.59 -1.56 -1.31; O 1.06 2.22 0.36; H 2.45 -0.64 0.17; O 1.17 -0.63 -2.19; In 1.57 -1.88 1.19; O -1.60 1.75 1.43; O 0.33 -0.84 2.62; In -2.74 0.36 0.19; O -2.32 -1.71 0.19; O -2.09 -0.31 -2.00; O 0.07 2.09 -2.25; O 0.13 -3.10 -0.02; In -0.84 3.28 -0.07", "imaginary_wavenumber_cm⁻¹": 98}, "end": {"hydrogen_is": "H on metal", "hydrogen": [{"nearest_O_Å": 2.403, "its_metals": "Ga at 1.70 Å (5 O), In at 2.06 Å (5 O)", "Bader_charge_e": -0.49}]}, "end_over_the_start_eV": {"r²SCAN": 0.07, "HSE06": -0.03, "DD-PBE0": -0.04, "HISS": -0.17, "HSE06, relaxed": -0.05}, "barrier_eV": {"r²SCAN": 0.59, "HSE06": 0.63, "DD-PBE0": 0.64, "HISS": 0.75, "HSE06, relaxed": 0.63}, "barrier's_range_across_methods": {"eV": 0.16, "percent_of_their_mean": 24}, "zero-point_change_eV": -0.04, "rates": {"100 °C": {"prefactor_THz": 110.0, "log10_of_the_rate_per_second": {"r²SCAN": 6.1, "HSE06": 5.5, "DD-PBE0": 5.3, "HISS": 4.0, "HSE06, relaxed": 5.6}, "range_in_decades": 2.1, "H's_rate_over_D's": 1.1}, "250 °C": {"prefactor_THz": 94.0, "log10_of_the_rate_per_second": {"r²SCAN": 8.3, "HSE06": 7.9, "DD-PBE0": 7.8, "HISS": 6.8, "HSE06, relaxed": 7.9}, "range_in_decades": 1.5, "H's_rate_over_D's": 1.1}, "400 °C": {"prefactor_THz": 88.0, "log10_of_the_rate_per_second": {"r²SCAN": 9.5, "HSE06": 9.2, "DD-PBE0": 9.1, "HISS": 8.4, "HSE06, relaxed": 9.3}, "range_in_decades": 1.2, "H's_rate_over_D's": 1.0}}}]}], "note_on_the_runs": "A run of rough relaxations has up to four, with the time of all and the steps of the longest.", "run_times": ["rough r²SCAN relaxations of a search, in our DFT code, 17 runs (181 atoms): 113 to 659 s each on 8 vCPUs (AMD EPYC).", "rough r²SCAN bands, with their saddles and descents, in our DFT code, 48 runs (181 atoms): 97 to 2,217 s each on 8 vCPUs (AMD EPYC).", "r²SCAN saddle search and single point, in our DFT code, 5 runs (181 atoms): 223 to 346 s each on 8 vCPUs (AMD EPYC).", "single points in HSE06, DD-PBE0, HISS, with the search for lower states, in our DFT code, 8 runs (181 atoms): 38 to 66 s each on one H200.", "HSE06 saddle search and single point, in our DFT code, 4 runs (181 atoms): 28 to 62 s each on one H200.", "r²SCAN relaxation and single point, in our DFT code, 4 runs (181 atoms): 164 to 261 s each on 8 vCPUs (AMD EPYC).", "HSE06 relaxation and single point, in our DFT code, 4 runs (181 atoms): 21 to 29 s each on one H200.", "the whole cell's rough r²SCAN force constants, by finite differences, in our DFT code, 6 runs (181 atoms): 197 to 204 s each on one H200."]}